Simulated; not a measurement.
{"formula": "Nb6PdGa", "space_group": "Pm-3", "property": "magnetic moments under pressure", "method": {"name": "r²SCAN, from cells of slightly less and more volume with the shape and atoms relaxed, at 0 K", "program": "dft", "known_error": "In our tests of r²SCAN on three strongly magnetic metals, the net moment's fall with pressure was within 12% of the measured one in two of them, but three times too small in YFe₂, and in 29 crystals whose d ln m/d ln V was 1 or more, another meta-GGA found no magnetic order in half, and typically differed by a factor of two in the rest."}, "caution": "The crystal's structure or ground state is in some doubt; see the notes after the results.", "structure": {"cell": {"a": 5.168}, "sites": [["Nb", "6f", 0.2478, 0, 0.5], ["Pd", "1a", 0, 0, 0], ["Ga", "1b", 0.5, 0.5, 0.5]], "relaxed_in": "r²SCAN", "starting_structure": "a calculated one, made by putting other elements into a structure from the Materials Project or the Crystallography Open Database and relaxing it with the learned potential PET-OMat"}, "values": {"log_moment_slope_with_log_volume": 0.96, "hydrostatic_bulk_modulus_GPa": 183}, "ground_state": {"method": "r²SCAN", "program": "dft", "energy_above_hull_meV_per_atom": 43, "magnetic_order": "ferromagnetic", "kind_of_order_is_decided_in_this_method": false}, "notes_on_the_results": {"notes": ["With 2% less and more volume (steps of 0.02 in ln V), and the shape and atoms relaxed, in the same magnetic order, the pressure changes by +3.81 and −3.51 GPa, which is a bulk modulus of 183 GPa.", "The integral of the spin density's size, which is 0.22 μB per atom, changes by −2.20% when squeezed and by +1.64% when stretched, so d ln m/d ln V is 0.96. The net moment changes by −0.036 and +0.027 μB per formula unit.", "The remaining notes are on the crystal's structure and ground state.", "The magnetic order is undecided, since the lowest states are too close to rank with confidence. DFT often gives a metal weak moments that the real one lacks, so this one's may not be real."]}, "run_times": {"this_property": ["r²SCAN relaxation in a fixed cell, 3 runs (8 atoms, 686 k-points, spin-polarised, 3 steps): 14 to 27 s each on 16 vCPUs (Intel Xeon), summing to 57 s."]}}